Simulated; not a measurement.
{"formula": "TlBiP2Se6", "space_group": "P2_1/c", "property": "band gap", "method": {"name": "HSE06, without phonons or spin–orbit coupling, but for the values that name the coupling", "program": "dft", "known_error": "In our tests on 56 compounds of Tl, Pb or Bi, HSE06 without spin–orbit coupling missed the measured gap by 0.5 eV on average, and was usually too wide."}, "notes": ["HSE06's band edges were sought on its k-mesh, at points where the ground state's bands lie at or near their edges, and where its own levels pointed to a narrower gap. So a place that symmetry doesn't fix is usually taken from those bands, and is only rough.", "The change that spin–orbit coupling makes to the gap is from HSE06 made self-consistent with it.", "HSE06's band edges weren't searched for again with the coupling, so its gap with that may really be narrower.", "In our tests on 16 gaps under 4 eV, HSE06 with the coupling was 0.2 eV narrower than measured on average, and it can be 1 eV narrower in an ionic crystal.", "Coordinates of k are in the reciprocal axes of the conventional cell."], "caution": "The crystal's structure or ground state is in some doubt; see the notes after the results.", "structure": {"cell": {"a": 12.585, "b": 7.513, "c": 12.343, "beta": 113.65}, "sites": [["Tl", "4e", 0.0768, 0.0766, 0.3466], ["Bi", "4e", 0.3793, 0.6443, 0.6582], ["P", "4e", 0.2624, 0.5932, 0.306], ["P", "4e", 0.2617, 0.1296, 0.6835], ["Se", "4e", 0.0879, 0.2338, 0.6001], ["Se", "4e", 0.1627, 0.6953, 0.6839], ["Se", "4e", 0.1911, 0.0075, 0.9274], ["Se", "4e", 0.3294, 0.0063, 0.5604], ["Se", "4e", 0.3862, 0.1812, 0.3068], ["Se", "4e", 0.444, 0.6886, 0.3866]], "relaxed_in": "r²SCAN+rVV10", "starting_structure": "a measured one from the Crystallography Open Database"}, "values": {"band_gap_eV": 1.82, "gap_type": "indirect", "valence_top_at": "near k = (0.49, 0.3, 0)", "conduction_bottom_at": "near k = (0, 0.2, 0)", "least_direct_gap_eV": 1.87, "least_direct_gap_at": "near k = (0.46, 0.26, 0)", "band_gap_with_spin_orbit_eV": 1.41, "least_direct_gap_with_spin_orbit_eV": 1.47}, "measured": ["Measured: band gap 1.23 eV (powder, 295 K, diffuse reflectance).", "Measured: band gap 1.27 eV (powder, 295 K, diffuse reflectance)."], "ground_state": {"method": "r²SCAN+rVV10", "program": "dft", "energy_above_hull_meV_per_atom": 0, "band_gap_eV": 1.49, "band_gap_with_spin_orbit_eV": 1.11, "magnetic_order": "none"}, "notes_on_the_results": {"notes": ["At their nearest, the two edges' k-points lie 0.28 Å⁻¹ apart.", "The remaining notes are on the crystal's structure and ground state.", "The ground state's band edges weren't searched for again with spin–orbit coupling, so its gap with that may be too wide."]}, "run_times": {"this_property": ["HSE06 single point with band energies, 2 runs (40 atoms, 9 k-points): 57 s (bands at 3 k-points) and 94 s (bands at 10 k-points) on 32 vCPUs (AMD EPYC).", "HSE06+SOC single point with band energies (40 atoms, 9 k-points, bands at 3 k-points): 9.0 min on 32 vCPUs (AMD EPYC).", "Together these used 6.1 vCPU-hours."]}}